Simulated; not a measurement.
{"material": "amorphous B₀.₉Al₀.₁O₁.₅ on monolayer WS₂", "family": "amorphous insulators on monolayer channels", "design": {"channel": "WS2", "host": "B", "guest": "Al", "share": 0.1, "nitrogen": 0}, "what": "one cell of amorphous B₀.₉Al₀.₁O₁.₅", "formula": "Al5B47O78", "method": "Quenched from the melt with the learned potential PET-MAD, which also gave the vibrations, and relaxed with its cell in r²SCAN (our DFT code). The gap with vibrations is from one snapshot, so its difference from the gap at rest is noisy. A gap is at Γ. It passes over one filled level for every 20 anions, and up to as many empty ones that are spread over fewer than ten atoms. The optical permittivity is from r²SCAN in VASP.", "check_against_measurements": {"summary": "This method failed its check, against 20 barriers for holes by photoemission on MoS₂ and WS₂ of one or more layers. A change of insulator was 1.31 eV off (root mean square), where 0.5 was allowed and predicting no change gives 1.28. The values were 1.0 eV off, and the worst, one each of TiO₂ and ZnO, 2.5 eV. Three changes of channel on silica were 0.95 eV off, against 0.57. Six conduction edges by internal photoemission were from 0.4 eV too low to 1.4 eV too high. These figures are from before hydrogen was tethered to the anions in the melt. The channel's gap, which the barrier for electrons subtracts, is unchecked, as are the density, the permittivity and the bonds.", "properties": {}}, "caveats": ["By our own rule, a cell is partly crystallised if its cations' strongest Bragg peak is over half a perfect crystal's. Glassy ones have 0.15 to 0.4 of it, and some lie between.", "The hybrid's gaps of these glasses can miss those of real films by about 2 eV either way. Silica's is 9.9 eV against a measured 8.9 (Afanas'ev and Stesmans, 2000)."], "quench_ps": 14.1, "partly_crystallised": false, "density_g_cm3": 1.729, "optical_permittivity_zz": 2.028, "gap_ev": {"r2scan": 5.949, "hse06": 7.037, "dielectric_dependent_pbe0": 10.222, "dielectric_dependent_pbe0_with_vibrations": 9.278}, "cations": {"Al": {"anions_around": 4.0, "median_bond_angstrom": 1.732}, "B": {"anions_around": 3.0, "median_bond_angstrom": 1.366}}, "largest_force_left_ev_angstrom": 0.045, "structure_from_learned_potential": {"lattice_angstrom": [[12.263, 0.0, 0.0], [0.0, 12.263, 0.0], [0.0, 0.0, 12.263]], "sites_fractional": [["B", 0.3232, 0.6302, 0.675], ["B", 0.844, 0.4677, 0.9978], ["B", 0.4224, 0.8591, 0.0368], ["O", 0.2989, 0.6428, 0.9693], ["O", 0.2768, 0.9561, 0.572], ["Al", 0.9631, 0.5266, 0.2674], ["B", 0.2394, 0.9364, 0.1293], ["B", 0.8691, 0.8744, 0.3155], ["O", 0.44, 0.0412, 0.5293], ["O", 0.4987, 0.8959, 0.9684], ["O", 0.8234, 0.5731, 0.9616], ["B", 0.1677, 0.9304, 0.5607], ["O", 0.6225, 0.2681, 0.6299], ["O", 0.2682, 0.342, 0.7434], ["O", 0.7897, 0.428, 0.0843], ["O", 0.2795, 0.2249, 0.5918], ["O", 0.7861, 0.562, 0.7697], ["B", 0.0442, 0.3044, 0.3371], ["B", 0.3881, 0.6546, 0.0361], ["O", 0.1142, 0.674, 0.0144], ["Al", 0.2923, 0.6503, 0.357], ["O", 0.0345, 0.5649, 0.1517], ["O", 0.5785, 0.5268, 0.4342], ["O", 0.2166, 0.8109, 0.9214], ["O", 0.4991, 0.0292, 0.1679], ["B", 0.5473, 0.2084, 0.396], ["O", 0.8217, 0.0834, 0.106], ["O", 0.2433, 0.6964, 0.6331], ["O", 0.6632, 0.4361, 0.2294], ["B", 0.5475, 0.0345, 0.4945], ["O", 0.5003, 0.2711, 0.4784], ["O", 0.7863, 0.8017, 0.313], ["O", 0.2714, 0.5419, 0.2682], ["B", 0.7915, 0.0148, 0.1897], ["O", 0.1277, 0.9031, 0.4584], ["O", 0.4479, 0.569, 0.0688], ["B", 0.65, 0.0428, 0.7661], ["O", 0.0548, 0.3179, 0.8431], ["O", 0.9911, 0.6175, 0.3762], ["B", 0.334, 0.2944, 0.6578], ["B", 0.8524, 0.0021, 0.7781], ["O", 0.0101, 0.2387, 0.4229], ["B", 0.473, 0.5318, 0.3976], ["B", 0.2088, 0.2892, 0.2091], ["O", 0.1253, 0.2585, 0.273], ["O", 0.5331, 0.7644, 0.8316], ["O", 0.7968, 0.7296, 0.8551], ["B", 0.7583, 0.4695, 0.1863], ["B", 0.0282, 0.9384, 0.4196], ["B", 0.0455, 0.1394, 0.4539], ["O", 0.7547, 0.0333, 0.7309], ["Al", 0.1733, 0.2517, 0.8269], ["B", 0.2772, 0.1995, 0.0325], ["B", 0.292, 0.8875, 0.3162], ["O", 0.8701, 0.9594, 0.2432], ["B", 0.6066, 0.0585, 0.157], ["O", 0.1268, 0.9781, 0.8767], ["O", 0.475, 0.3802, 0.1054], ["B", 0.8192, 0.4638, 0.7305], ["O", 0.4018, 0.6049, 0.4345], ["O", 0.2565, 0.1992, 0.9257], ["O", 0.9571, 0.8614, 0.383], ["O", 0.1559, 0.1473, 0.7222], ["B", 0.6944, 0.3223, 0.696], ["O", 0.3461, 0.4333, 0.973], ["B", 0.73, 0.7188, 0.3552], ["O", 0.5708, 0.9709, 0.7321], ["B", 0.777, 0.8354, 0.8694], ["Al", 0.0772, 0.018, 0.7521], ["O", 0.4158, 0.6673, 0.7195], ["B", 0.7431, 0.1336, 0.0447], ["B", 0.0546, 0.6423, 0.4542], ["O", 0.2351, 0.9474, 0.2367], ["O", 0.4412, 0.4536, 0.3164], ["O", 0.5489, 0.2435, 0.2934], ["B", 0.2472, 0.4843, 0.9573], ["O", 0.6355, 0.13, 0.0769], ["O", 0.1715, 0.4891, 0.0387], ["O", 0.1032, 0.9287, 0.6479], ["O", 0.4087, 0.7583, 0.0751], ["B", 0.4111, 0.0504, 0.1072], ["O", 0.2118, 0.2498, 0.1054], ["O", 0.0515, 0.6657, 0.5673], ["O", 0.5193, 0.8102, 0.6408], ["O", 0.2953, 0.3487, 0.2497], ["O", 0.1575, 0.9306, 0.0598], ["B", 0.523, 0.2853, 0.5848], ["B", 0.5724, 0.8434, 0.8993], ["O", 0.6292, 0.6809, 0.316], ["O", 0.125, 0.1277, 0.5327], ["B", 0.5677, 0.9111, 0.6377], ["B", 0.1633, 0.9074, 0.9475], ["B", 0.7008, 0.1998, 0.8625], ["O", 0.943, 0.0568, 0.7549], ["O", 0.678, 0.8724, 0.9112], ["O", 0.6827, 0.0034, 0.2162], ["B", 0.206, 0.7109, 0.9684], ["B", 0.8044, 0.6193, 0.8635], ["O", 0.6077, 0.9524, 0.5414], ["O", 0.3491, 0.9483, 0.3895], ["O", 0.7681, 0.1845, 0.9497], ["O", 0.2963, 0.7797, 0.3067], ["O", 0.0016, 0.4011, 0.3198], ["O", 0.9997, 0.0461, 0.4145], ["O", 0.7427, 0.6495, 0.4462], ["O", 0.9172, 0.4171, 0.754], ["O", 0.367, 0.142, 0.0749], ["B", 0.3536, 0.9801, 0.4955], ["B", 0.4887, 0.751, 0.7301], ["O", 0.213, 0.4938, 0.8482], ["O", 0.748, 0.4116, 0.6598], ["B", 0.9644, 0.3801, 0.8493], ["O", 0.4392, 0.32, 0.6542], ["O", 0.9203, 0.4032, 0.9486], ["B", 0.6457, 0.6086, 0.4033], ["O", 0.8549, 0.9097, 0.8432], ["B", 0.2639, 0.4573, 0.7588], ["B", 0.4245, 0.4574, 0.0498], ["B", 0.3282, 0.4497, 0.2764], ["Al", 0.5426, 0.3702, 0.2294], ["O", 0.6211, 0.1246, 0.8351], ["O", 0.3527, 0.9452, 0.0806], ["O", 0.8256, 0.536, 0.2418], ["O", 0.1785, 0.6487, 0.4501], ["O", 0.3036, 0.5185, 0.6767], ["B", 0.1853, 0.1687, 0.6139], ["O", 0.5902, 0.1071, 0.424], ["B", 0.1628, 0.6727, 0.5625], ["O", 0.7183, 0.2897, 0.8008], ["B", 0.104, 0.5733, 0.071]]}, "structure_after_r2scan": {"lattice_angstrom": [[12.088, 0.447, -0.617], [0.447, 12.239, 0.468], [-0.617, 0.468, 12.341]], "sites_fractional": [["B", 0.3205, 0.6317, 0.712], ["B", 0.8405, 0.4338, 0.032], ["B", 0.4506, 0.8847, 0.019], ["O", 0.2784, 0.6778, 0.9644], ["O", 0.2751, 0.964, 0.5589], ["Al", 0.9834, 0.5216, 0.2691], ["B", 0.2935, 0.9576, 0.1158], ["B", 0.912, 0.841, 0.2948], ["O", 0.3796, 0.0313, 0.4218], ["O", 0.5384, 0.907, 0.9665], ["O", 0.8553, 0.543, 0.003], ["B", 0.1811, 0.9273, 0.6008], ["O", 0.5774, 0.3343, 0.6264], ["O", 0.2254, 0.3504, 0.7457], ["O", 0.7869, 0.4059, 0.1194], ["O", 0.2239, 0.2482, 0.5898], ["O", 0.7514, 0.5927, 0.8289], ["B", 0.0705, 0.2874, 0.312], ["B", 0.3798, 0.6865, 0.0206], ["O", 0.1018, 0.7068, 0.0289], ["Al", 0.2718, 0.6474, 0.3574], ["O", 0.0504, 0.6012, 0.1786], ["O", 0.593, 0.5617, 0.4327], ["O", 0.1734, 0.8496, 0.9258], ["O", 0.5523, 0.0552, 0.1412], ["B", 0.5247, 0.2145, 0.4217], ["O", 0.8655, 0.0227, 0.0447], ["O", 0.2554, 0.7055, 0.6391], ["O", 0.6881, 0.4393, 0.2712], ["B", 0.489, 0.021, 0.4641], ["O", 0.4562, 0.2676, 0.4907], ["O", 0.8317, 0.771, 0.2766], ["O", 0.2557, 0.5176, 0.3141], ["B", 0.8459, 0.9779, 0.1459], ["O", 0.1048, 0.8739, 0.535], ["O", 0.4487, 0.5995, 0.0625], ["B", 0.6426, 0.0193, 0.7148], ["O", 0.0161, 0.3095, 0.8523], ["O", 0.0116, 0.5647, 0.4019], ["B", 0.2825, 0.3108, 0.6574], ["B", 0.8494, 0.9644, 0.7342], ["O", 0.0175, 0.2106, 0.3711], ["B", 0.4831, 0.5604, 0.3975], ["B", 0.2432, 0.295, 0.2207], ["O", 0.18, 0.257, 0.2972], ["O", 0.5434, 0.7636, 0.8504], ["O", 0.8418, 0.7237, 0.9276], ["B", 0.7711, 0.4648, 0.2111], ["B", 0.0366, 0.911, 0.4431], ["B", 0.0435, 0.1192, 0.4373], ["O", 0.7413, 0.9802, 0.6849], ["Al", 0.1422, 0.253, 0.8348], ["B", 0.2824, 0.221, 0.0422], ["B", 0.282, 0.8552, 0.2902], ["O", 0.9273, 0.9176, 0.2117], ["B", 0.6587, 0.0531, 0.1138], ["O", 0.093, 0.0329, 0.8932], ["O", 0.5026, 0.4134, 0.1241], ["B", 0.766, 0.4977, 0.7792], ["O", 0.4046, 0.6297, 0.4263], ["O", 0.2473, 0.2165, 0.9369], ["O", 0.9798, 0.8334, 0.3913], ["O", 0.1204, 0.1652, 0.724], ["B", 0.6503, 0.3624, 0.7084], ["O", 0.3413, 0.455, 0.0014], ["B", 0.7669, 0.7007, 0.3239], ["O", 0.5498, 0.9617, 0.7012], ["B", 0.8055, 0.8217, 0.8739], ["Al", 0.0661, 0.0278, 0.7532], ["O", 0.4156, 0.6564, 0.7676], ["B", 0.782, 0.0848, 0.9801], ["B", 0.0669, 0.6171, 0.471], ["O", 0.3215, 0.9347, 0.2217], ["O", 0.4549, 0.4741, 0.3278], ["O", 0.5582, 0.2633, 0.3332], ["B", 0.2313, 0.49, 0.9803], ["O", 0.6791, 0.1055, 0.0174], ["O", 0.1653, 0.5164, 0.0581], ["O", 0.1646, 0.9429, 0.7031], ["O", 0.4056, 0.792, 0.0435], ["B", 0.4494, 0.078, 0.0928], ["O", 0.2219, 0.2684, 0.1151], ["O", 0.0696, 0.6381, 0.5815], ["O", 0.4959, 0.7869, 0.6555], ["O", 0.3327, 0.354, 0.2493], ["O", 0.1933, 0.9712, 0.063], ["B", 0.4748, 0.3095, 0.5878], ["B", 0.5963, 0.8443, 0.8979], ["O", 0.6554, 0.6853, 0.287], ["O", 0.0857, 0.1238, 0.5451], ["B", 0.5269, 0.8889, 0.6244], ["B", 0.1488, 0.9523, 0.9579], ["B", 0.7074, 0.1767, 0.8068], ["O", 0.93, 0.0232, 0.7009], ["O", 0.7015, 0.8698, 0.8883], ["O", 0.7415, 0.9951, 0.1811], ["B", 0.1823, 0.7458, 0.9739], ["B", 0.8171, 0.618, 0.9202], ["O", 0.5269, 0.9193, 0.5169], ["O", 0.2673, 0.8798, 0.3944], ["O", 0.7943, 0.1245, 0.8773], ["O", 0.262, 0.7563, 0.2581], ["O", 0.02, 0.3831, 0.2731], ["O", 0.0212, 0.0188, 0.4029], ["O", 0.7748, 0.643, 0.4278], ["O", 0.8662, 0.4375, 0.7904], ["O", 0.3875, 0.1711, 0.0854], ["B", 0.3075, 0.9581, 0.457], ["B", 0.4865, 0.7381, 0.756], ["O", 0.1847, 0.4749, 0.875], ["O", 0.6765, 0.468, 0.7132], ["B", 0.9231, 0.3668, 0.8723], ["O", 0.3873, 0.3352, 0.6503], ["O", 0.883, 0.3539, 0.9729], ["B", 0.6676, 0.6217, 0.3873], ["O", 0.8742, 0.8786, 0.8151], ["B", 0.2362, 0.4562, 0.7856], ["B", 0.4322, 0.4866, 0.0644], ["B", 0.3406, 0.4484, 0.2987], ["Al", 0.5615, 0.3875, 0.2576], ["O", 0.6279, 0.1183, 0.7576], ["O", 0.3927, 0.9807, 0.0566], ["O", 0.8406, 0.542, 0.2392], ["O", 0.1748, 0.6679, 0.4556], ["O", 0.288, 0.527, 0.7251], ["B", 0.1424, 0.1826, 0.6163], ["O", 0.555, 0.1038, 0.4526], ["B", 0.1694, 0.682, 0.569], ["O", 0.7038, 0.287, 0.7878], ["B", 0.1037, 0.6058, 0.0906]]}, "run_times": ["r²SCAN and HSE06 on the channel in our DFT code, 2 runs (3 to 12 atoms): 22 to 28 s each on 16 vCPUs (AMD EPYC, Intel Xeon).", "melt, quench and vibrations of the glass with PET-MAD, 6 runs (130 atoms): 1,109 to 1,446 s each on 4 vCPUs (Intel Xeon).", "r²SCAN relaxation of the glass in our DFT code, 6 runs (130 atoms): 233 to 2,054 s each on 16 vCPUs (AMD EPYC, Intel Xeon).", "levels of the glass in our DFT code, once with HSE06 and twice with dielectric-dependent PBE0, 6 runs (130 atoms): 219 to 491 s each on 16 vCPUs (AMD EPYC, Intel Xeon).", "melt and quench of the film with PET-MAD, 16 runs (157 atoms): 1,131 to 3,409 s each on 4 vCPUs (AMD EPYC, Intel Xeon).", "relaxation of the sheet on the film with PET-MAD and D3, 16 runs (193 atoms): 766 to 889 s each on 4 vCPUs (AMD EPYC).", "r²SCAN+rVV10 relaxation of the stack in our DFT code, 16 runs (193 atoms): 57 to 166 s each on 16 vCPUs (AMD EPYC, Intel Xeon)."]}